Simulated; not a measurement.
{"property": "core-level binding energies and their shifts (XPS)", "surface": "bare RuAl(110)", "species": "ZrCp(NMe2)3 ((cyclopentadienyl)tris(dimethylamido)zirconium), adsorbed whole. 2 of its N are each bonded to 1 Ru of the surface; 2 of its H are each bonded to 1 Ru of the surface; 1 of its N is bonded to 1 Al of the surface.", "structure_from": "r²SCAN+rVV10 in our DFT code relaxed it, after a search with a learned potential. It's a structure in which the adsorbate stays whole, but not the lowest. In that functional it lies at -3.02 eV from the clean slab and the free adsorbate.", "series": ["Core levels after adsorption of compounds of Zr on bare RuAl(110), changing the ligands", "Core levels after adsorption of ZrCp(NMe2)3 on bare silicides and aluminides, changing the compound"], "slab": "The slab was cut from the bulk crystal, with 4 atomic layers. The lowest 2 are held at the bulk's places. Here its cell has 32 Ru, 32 Al, Zr, 11 C, 23 H and 3 N in all, on 1.00 nm², which makes 1.00 of the added species per nm².", "definition": "A binding energy is the energy that takes one electron out of that atom's core shell, with the other electrons relaxed and the nuclei held, as in the main line of an X-ray photoelectron spectrum (XPS). It counts from the Fermi level. For a shift from a gas, the clean face's work function is added. A shift is this line less the other, so that a positive one is a higher binding energy. Its initial-state part is the change in the depth of the shell's Kohn–Sham level without a hole, and its final-state part is the rest, which is negative where the hole is better screened. Satellites, multiplets and vibrations are left out.", "method": "Plane-wave PAW DFT in VASP 6.6.1, in r²SCAN, RPBE and PBEsol, all on that one structure, with a cutoff of 450 eV, real-space projectors, Gaussian smearing of 0.15 eV, a Γ-centred 3×3 mesh, and the Coulomb kernel cut off across the vacuum. The PAW files are Ru, Al_GW, Zr_sv, C, H and N_GW. Each energy is the difference of two self-consistent total energies, with and without the hole (ΔSCF). The hole is spherical and has no spin, and the rest of the core is frozen. The runs have no spin. The electron goes to the Fermi level. Our own classical correction, for a charge and its mirror image with the calculated dipole, takes out the repulsion of the hole's periodic images. Charges are Bader's, from critic2, and count the hole's own. They're only a rough guide to a shift, since a hole makes its atom's basin swell, and the border between two atoms of one element moves easily. So a species' gain of Bader electrons overstates what the hole draws from the slab, most of all where its atom is bonded to the surface. A bond here is a distance within about 0.4 Å of the sum of two covalent radii.", "scale": "The calculation gives only differences, so each functional is made to match one measured line of each element, which no shift depends on: Zr 3d5/2 at 178.8 eV from the Fermi level in zirconium (as given by the X-Ray Data Booklet); N 1s at 405.52 eV in NH3 gas (as given by Jana and Herbert, 2023); C 1s at 290.84 eV in CH4 gas (as given by Wang and Chong, 2025); Ru 3d5/2 at 280 eV from the Fermi level in ruthenium (as given by the X-Ray Data Booklet); Al 2p3/2 at 72.7 eV from the Fermi level in aluminium (as given by Preobrajenski et al., 2021).", "known_errors": "Our lab check was on faces of metals, clean and with atoms or small molecules. r²SCAN missed 19 measured shifts of the substrate's own top atoms by 0.07 eV on average, or 20% of their mean size (RPBE by 0.06 eV and PBEsol by 0.06 eV), and by 0.1 at most, and had the right sign in 15 of the 15 of 0.2 eV or more. It missed 34 binding energies by 0.20 eV on average, or 0.05% (RPBE by 0.26 eV and PBEsol by 0.27 eV), and by 0.7 at most. In a change of those from one species or surface to another it missed by 0.29 eV, or 23% of the changes' mean size. That met our own marks. It had no case like this one, with such a species on this sort of substrate, so these values' errors may be larger. A transition metal's own line in a compound is less sure: r²SCAN missed 6 measured shifts of Ti, Cr, Fe and Co between gases by 0.45 eV on average, or 18% (HSE06 by 0.30 eV). The scale of Zr, Ru and Al is set in a metallic crystal, and carries over to other materials less well. On such scales r²SCAN's binding energies of gases were off from measurements by -0.1 to +0.1 eV for Sn, -1.2 to -0.3 eV for Ti, -1.1 to -0.3 eV for Cr, +0.3 to +0.4 eV for Fe and +0.2 to +0.9 eV for Co (at most 0.3%), and no other element was tested. A distance between such a line and another element's has that error too, and shifts between like compounds should be surer. On the molecules by which we chose the PAW files, r²SCAN's shifts differed on average from those of all-electron PySCF, whose whole core relaxes, by 0.05 eV for Zr (2%; 4 molecules; 0.05 eV in the final-state part alone), 0.04 eV for N (1%; 8 molecules; 0.02 eV in the final-state part alone), 0.05 eV for C (1%; 10 molecules; 0.03 eV in the final-state part alone), 0.34 eV for Ru (5%; 3 molecules; 0.07 eV in the final-state part alone) and 0.15 eV for Al (6%; 6 molecules; 0.09 eV in the final-state part alone). In tests on Al, Cu or Ru, a line moved by 0.02 eV on average and 0.07 at most with the holes twice as far apart, at the same coverage (6 holes, in PBEsol); by 0.01 eV on average and 0.02 at most with a finer k-mesh (6 holes, in PBEsol); by 0.04 eV on average and 0.14 at most with a cutoff of 600 eV and exact projectors (6 holes, in r²SCAN). At the top of a tall species the holes' distance moved one by 0.11 eV. No thicker slab of a metal was tested. No shift of a surface species from a free molecule was checked against measurements, and such a one also has the error of the face's vacuum level. The lines are for this coverage, and include the field of the species in the other cells. In three PBEsol tests outside metals, a quarter of the coverage moved a line by 0.14 to 0.37 eV, or 14 to 27% of the species' change to the vacuum level. A line also depends on its structure: bonds 0.02 Å shorter moved one molecule's Hf 4f by 0.22 eV.", "substrate": {"about": "Its own lines are of a hole in a supercell of 128 atoms of the bulk crystal, at the slab's calculated lattice. The scales' crystals have lattices of their own, so even a pure metal's line can differ a little from the one that sets its scale.", "binding_energy_eV": {"Ru 3d5/2": {"r²SCAN": 278.67, "RPBE": 278.71, "PBEsol": 278.68}, "Al 2p3/2": {"r²SCAN": 71.62, "RPBE": 71.71, "PBEsol": 71.67}}, "clean_face's_work_function_eV": {"r²SCAN": 4.75, "RPBE": 4.58, "PBEsol": 4.8}, "work_function_with_the_species_in_r²SCAN_eV": 3.29}, "lines": [{"line": "Zr 3d5/2", "atom": "Zr1", "which_is": "Zr in ZrCp(NMe2)3, bonded to 3 N and 5 C", "atoms_like_it_with_itself": 1, "bond_lengths_ang": {"N": [2.17, 2.22, 2.22], "C": [2.59, 2.64, 2.65, 2.68, 2.69]}, "height_over_the_clean_face's_outermost_heavy_atom_ang": 2.8, "binding_energy_eV": {"r²SCAN": 180.36, "RPBE": 180.24, "PBEsol": 180.15}, "shifts": [{"from": "free ZrCp(NMe2)3's Zr bonded to 3 N and 5 C", "eV": {"r²SCAN": -0.35, "RPBE": -0.44, "PBEsol": -0.24}, "initial-state_part_in_r²SCAN_eV": 2.15, "final-state_part_in_r²SCAN_eV": -2.5}], "in_r²SCAN": {"bader_charge_without_and_with_the_hole_e": [2.12, 1.78], "species'_gain_of_bader_electrons_with_the_hole": 1.04, "correction_for_the_hole's_images_already_included_eV": 0.0}}, {"line": "N 1s", "atom": "N2", "which_is": "N in ZrCp(NMe2)3, bonded to 2 C and Zr, and to Al of the surface", "atoms_like_it_with_itself": 1, "bond_lengths_ang": {"C": [1.45, 1.45], "Zr": [2.17], "surface Al": [2.25]}, "height_over_the_clean_face's_outermost_heavy_atom_ang": 2.3, "binding_energy_eV": {"r²SCAN": 398.42, "RPBE": 398.43, "PBEsol": 398.56}, "shifts": [{"from": "free ZrCp(NMe2)3's N bonded to 2 C and Zr (the mean of 3 such atoms, at 402.79 eV in r²SCAN, which lie from 402.59 to 402.92)", "eV": {"RPBE": 0.26}, "initial-state_part_in_r²SCAN_eV": 2.43, "final-state_part_in_r²SCAN_eV": -2.06}], "in_r²SCAN": {"bader_charge_without_and_with_the_hole_e": [-1.41, -1.28], "species'_gain_of_bader_electrons_with_the_hole": 0.59, "correction_for_the_hole's_images_already_included_eV": -0.01}}, {"line": "C 1s", "atom": "C3", "which_is": "C in ZrCp(NMe2)3, bonded to 3 H and N", "atoms_like_it_with_itself": 6, "bond_lengths_ang": {"H": [1.09, 1.1, 1.12], "N": [1.46]}, "height_over_the_clean_face's_outermost_heavy_atom_ang": 2.8, "binding_energy_eV": {"r²SCAN": 285.53, "RPBE": 285.47, "PBEsol": 285.45}, "shifts": [{"from": "free ZrCp(NMe2)3's C bonded to 3 H and N", "eV": {"r²SCAN": -0.54, "RPBE": -0.68, "PBEsol": -0.55}, "initial-state_part_in_r²SCAN_eV": 1.94, "final-state_part_in_r²SCAN_eV": -2.48}], "in_r²SCAN": {"bader_charge_without_and_with_the_hole_e": [0.35, -0.78], "species'_gain_of_bader_electrons_with_the_hole": 0.59, "range_of_the_like_atoms'_initial-state_shifts_from_this_one_eV": [-0.2, 0.24], "correction_for_the_hole's_images_already_included_eV": -0.01}}, {"line": "N 1s", "atom": "N4", "which_is": "N in ZrCp(NMe2)3, bonded to 2 C and Zr, and to Ru of the surface", "atoms_like_it_with_itself": 2, "bond_lengths_ang": {"C": [1.46, 1.47], "Zr": [2.22], "surface Ru": [2.21]}, "height_over_the_clean_face's_outermost_heavy_atom_ang": 2.4, "binding_energy_eV": {"r²SCAN": 398.66, "RPBE": 398.69, "PBEsol": 398.85}, "shifts": [{"from": "free ZrCp(NMe2)3's N bonded to 2 C and Zr (the mean of 3 such atoms, at 402.79 eV in r²SCAN, which lie from 402.59 to 402.92)", "eV": {"r²SCAN": 0.61, "RPBE": 0.53, "PBEsol": 0.66}, "initial-state_part_in_r²SCAN_eV": 2.74, "final-state_part_in_r²SCAN_eV": -2.13}], "in_r²SCAN": {"bader_charge_without_and_with_the_hole_e": [-1.2, -1.19], "species'_gain_of_bader_electrons_with_the_hole": 0.65, "correction_for_the_hole's_images_already_included_eV": -0.02}}, {"line": "C 1s", "atom": "C5", "which_is": "C in ZrCp(NMe2)3, bonded to H, 2 C and Zr", "atoms_like_it_with_itself": 5, "bond_lengths_ang": {"H": [1.08], "C": [1.4, 1.42], "Zr": [2.68]}, "height_over_the_clean_face's_outermost_heavy_atom_ang": 5.2, "doubt": "With a hole in every cell the work function is under 2 eV, so the species probably draws too many electrons. In one such test, putting the holes twice as far apart cut those by 30%, and the line by 0.11 eV. The hole draws much of an electron from the slab, although it lies over 4 Å above the surface. That state may be weak in a spectrum, whose main line would then lie higher.", "binding_energy_eV": {"r²SCAN": 284.97, "RPBE": 284.89, "PBEsol": 284.98}, "shifts": [{"from": "free ZrCp(NMe2)3's C bonded to H, 2 C and Zr", "eV": {"r²SCAN": -0.12, "RPBE": -0.26, "PBEsol": -0.12}, "initial-state_part_in_r²SCAN_eV": 1.47, "final-state_part_in_r²SCAN_eV": -1.59}], "in_r²SCAN": {"bader_charge_without_and_with_the_hole_e": [-0.15, -1.28], "species'_gain_of_bader_electrons_with_the_hole": 0.78, "range_of_the_like_atoms'_initial-state_shifts_from_this_one_eV": [-0.04, 0.04], "correction_for_the_hole's_images_already_included_eV": -0.1}}, {"line": "Ru 3d5/2", "atom": "Ru6", "which_is": "surface Ru bonded to 6 Al and 4 Ru, and to N of the species", "atoms_like_it_with_itself": 2, "bond_lengths_ang": {"Al": [2.57, 2.57, 2.6, 2.61, 2.72, 2.73], "Ru": [2.9, 3.07, 3.14, 3.16], "species N": [2.21]}, "height_over_the_clean_face's_outermost_heavy_atom_ang": 0.3, "binding_energy_eV": {"r²SCAN": 278.97, "RPBE": 278.99, "PBEsol": 278.97}, "shifts": [{"from": "the substrate's own line", "eV": {"r²SCAN": 0.3, "RPBE": 0.28, "PBEsol": 0.29}, "initial-state_part_in_r²SCAN_eV": 0.35, "final-state_part_in_r²SCAN_eV": -0.05}], "in_r²SCAN": {"bader_charge_without_and_with_the_hole_e": [-1.56, -1.42], "correction_for_the_hole's_images_already_included_eV": 0.0}}, {"line": "Al 2p3/2", "atom": "Al7", "which_is": "surface Al bonded to 6 Ru and 3 Al, and to N of the species", "atoms_like_it_with_itself": 1, "bond_lengths_ang": {"Ru": [2.61, 2.61, 2.66, 2.66, 2.67, 2.67], "Al": [2.97, 2.97, 2.99], "species N": [2.25]}, "height_over_the_clean_face's_outermost_heavy_atom_ang": 0.2, "binding_energy_eV": {"r²SCAN": 72.24, "RPBE": 72.32, "PBEsol": 72.28}, "shifts": [{"from": "the substrate's own line", "eV": {"r²SCAN": 0.62, "RPBE": 0.61, "PBEsol": 0.61}, "initial-state_part_in_r²SCAN_eV": 0.72, "final-state_part_in_r²SCAN_eV": -0.1}], "in_r²SCAN": {"bader_charge_without_and_with_the_hole_e": [1.83, 0.44], "correction_for_the_hole's_images_already_included_eV": 0.0}}, {"line": "Ru 3d5/2", "atom": "Ru8", "which_is": "surface Ru bonded to H, 6 Al and 4 Ru", "atoms_like_it_with_itself": 2, "bond_lengths_ang": {"H": [1.97], "Al": [2.51, 2.56, 2.56, 2.58, 2.6, 2.67], "Ru": [2.95, 2.97, 3.0, 3.01]}, "height_over_the_clean_face's_outermost_heavy_atom_ang": 0.0, "binding_energy_eV": {"r²SCAN": 278.52, "RPBE": 278.56, "PBEsol": 278.56}, "shifts": [{"from": "the substrate's own line", "eV": {"r²SCAN": -0.14, "RPBE": -0.15, "PBEsol": -0.12}, "initial-state_part_in_r²SCAN_eV": -0.05, "final-state_part_in_r²SCAN_eV": -0.09}], "in_r²SCAN": {"bader_charge_without_and_with_the_hole_e": [-1.76, -1.59], "correction_for_the_hole's_images_already_included_eV": 0.0}}], "agreement_of_the_functionals": {"shifts_whose_sign_they_agree_on": 8, "shifts_whose_sign_they_disagree_on": 0, "their_mean_span": "0.10 eV, or 26% of the shifts' mean size"}, "clean_face's_top_atoms'_binding_energies_in_r²SCAN_eV": ["Ru bonded to 6 Al and 4 Ru, 0.0 Å deep: 278.53", "Al bonded to 6 Ru and 4 Al, 0.0 Å deep: 71.71", "Al bonded to 8 Ru and 6 Al, 2.1 Å deep: 71.68", "Ru bonded to 8 Al and 6 Ru, 2.1 Å deep: 278.81"], "structure": {"about": "In Å, with z along the outward normal. The atoms with lines are numbered, and the rest of the species and the slab's nearest atoms follow.", "cell_ang": [[11.907, 0.0, 0.0], [-5.954, 8.42, 0.0], [0.0, 0.0, 22.0]], "atoms": ["Zr1 0.00 0.00 0.00", "N2 0.00 2.12 -0.46", "C3 3.23 -0.39 -0.02", "N4 1.95 -0.98 -0.40", "C5 0.65 1.08 2.37", "Ru6 -1.53 -0.58 -2.54", "Al7 0.00 1.53 -2.63", "Ru8 -1.50 3.72 -2.82", "C -0.77 1.02 2.36", "C 1.13 -0.23 2.37", "C 0.03 -1.12 2.34", "C -1.14 -0.33 2.37", "H -1.45 1.86 2.39", "H 1.25 1.98 2.40", "H 2.17 -0.51 2.42", "H 0.07 -2.19 2.37", "H -2.15 -0.70 2.41", "C 1.18 2.92 -0.19", "C -1.17 2.92 -0.18", "H 1.23 3.82 -0.88", "H 1.14 3.40 0.80", "H 2.10 2.35 -0.26", "H -1.23 3.82 -0.87", "H -1.13 3.39 0.81", "H -2.10 2.35 -0.25", "C -1.95 -2.40 0.05", "N -1.93 -1.01 -0.41", "C -3.22 -0.42 -0.02", "H -2.77 -2.96 -0.42", "H -1.03 -2.93 -0.22", "H -2.09 -2.45 1.14", "H -4.04 -0.80 -0.69", "H -3.52 -0.72 0.99", "H -3.21 0.66 -0.08", "C 1.98 -2.37 0.07", "H 4.05 -0.76 -0.68", "H 3.53 -0.68 1.00", "H 3.22 0.70 -0.08", "H 2.81 -2.93 -0.40", "H 2.14 -2.41 1.16", "H 1.07 -2.91 -0.18", "Ru 1.51 3.72 -2.83", "Ru 4.43 -0.55 -2.79", "Ru -4.42 -0.55 -2.79", "Ru 1.54 -0.58 -2.53", "Al -2.98 5.74 -2.91", "Al -2.97 -2.68 -2.91", "Al 0.00 3.69 -4.90", "Al -2.98 3.67 -4.92", "Al 0.00 -2.62 -2.87", "Al 0.00 5.82 -2.83", "Al -2.96 1.57 -2.87", "Ru -1.45 1.56 -4.86", "Ru 1.46 1.56 -4.86", "Al -2.94 -0.53 -4.87", "Al 0.00 -0.53 -4.80", "Al 2.96 1.57 -2.87", "Ru -1.49 5.79 -4.92", "Ru -4.50 3.64 -2.84", "Ru -1.47 -2.63 -4.92", "Ru 4.51 3.64 -2.84"]}, "run_times": ["the ground state of a slab in VASP, in PBEsol and then RPBE and then r²SCAN (102 atoms): 1,076 s on 16 vCPUs (Intel Xeon).", "a core hole of a slab in VASP, in PBEsol and then RPBE and then r²SCAN, 8 runs (102 atoms): 1,218 to 1,703 s each on 16 vCPUs (AMD EPYC)."]}